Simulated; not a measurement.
{"formula": "TiMn", "space_group": "Pm-3m", "property": "plasma frequency and Fermi velocity", "method": {"name": "r²SCAN", "program": "The DFT code and BoltzTraP2 26.3.1", "known_error": "In our tests on 28 metals, its plasma frequencies missed the measured ones by 13% in the median and were mostly too high, most of all in the magnets Fe and FeSn, at 1.7 and 2.6 times the measured."}, "notes": ["BoltzTraP2 interpolated the bands from 324 irreducible k-points. The sums over the Fermi surface are at 300 K, without spin–orbit coupling, averaged over magnetic domains. The plasma frequency is Drude's, unscreened. All electrons are taken to have one mean free path λ, which isn't calculated. Correlations that make electrons heavier are left out.", "These are the figures of the magnetic order that is given, and can change much with that order.", "The remaining notes are on the crystal's structure and ground state.", "r²SCAN can give a metal moments that are too large, or that the real one lacks, and can choose the wrong order."], "caution": "The crystal's structure or ground state is in some doubt; see the notes after the results.", "structure": {"cell": {"a": 3.029}, "sites": [["Ti", "1a", 0, 0, 0], ["Mn", "1b", 0.5, 0.5, 0.5]], "relaxed_in": "r²SCAN", "starting_structure": "a calculated one, made by putting other elements into a structure from the Materials Project or the Crystallography Open Database and relaxing it with the learned potential PET-OMat"}, "values": {"plasma_frequency_eV": 4.98, "rms_fermi_velocity_1e5_m_per_s": 3.91, "resistivity_times_mean_free_path_1e-16_ohm_m2": 8.23, "spin_polarisation_of_current_percent": -54}, "ground_state": {"method": "r²SCAN", "program": "dft", "energy_above_hull_meV_per_atom": 0, "magnetic_order": "ferrimagnetic", "kind_of_order_is_decided_in_this_method": false}, "notes_on_the_results": {"notes": ["The mean plasma frequency is 2.38 eV for the majority spin and 4.38 eV for the minority spin, which add in squares. In these sums the two spins have 0.11 and 0.76 states per eV and atom, with root-mean-square velocities of 5.30 and 3.67 × 10⁵ m/s. With one relaxation time, the current's spin polarisation is 54%, in favour of the minority spin.", "The remaining notes are on the crystal's structure and ground state.", "The magnetic order is undecided, since the lowest states are too close to rank with confidence.", "In its magnetic order, a distortion strains the crystal by up to 0.3% and shifts atoms by up to 0.05 Å, which is averaged out in the structure that is given."]}, "run_times": {"this_property": ["r²SCAN single point with band energies, 3 runs (4 atoms, 3,872 k-points, spin-polarised): from 12 s (bands at 126 k-points) to 15 s (bands at 324 k-points) on 16 vCPUs (AMD EPYC), summing to 40 s.", "BoltzTraP2, band interpolation and Boltzmann transport, 2 runs (4 atoms, 12 bands): 12 s (126 irreducible k-points) and 14 s (324 irreducible k-points) on 4 vCPUs (AMD EPYC).", "Together these used 12 vCPU-minutes."]}}